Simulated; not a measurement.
{"material": "amorphous SiO₂/largely crystalline HfO₂ with an oxide layer of 75% Nb and 25% Dy", "family": "dipole layers between amorphous silica and largely crystalline hafnia", "design": {"dopant": "Dy", "codopant": "Nb", "share": 75}, "added_cations_1e14_per_cm2": {"Dy": 1.81, "Nb": 5.44}, "method": "Learned potentials made this structure. NEP89 quenched the two films, and PET-MAD relaxed them, and then, with every mass set to 25 u, melted the middle of the stack at 5000 K, held it at 3200 K for 4.5 ps, cooled it to 1400 K in 9 ps and then to 100 K, and relaxed it. r²SCAN in our DFT code at 500 eV (PAW, Γ point, dipole correction) then relaxed it for up to 12 steps, towards 0.12 eV/Å. Atoms tagged 0 stayed where the potentials put them, and those tagged 2 moved as one body. The undoped stacks' and crystalline oxides' values were calculated beforehand in our DFT code, with the same PAW files. A threshold shift is the vacuum step of a blank, which is the same stack with a layer of HfO₂, less this stack's. The learned potential is poor for open 4f shells, so it melted Y in place of Dy, and only the DFT relaxation tells the two apart. There Dy is trivalent, with its 4f electrons held in the core, so their levels are left out of the gap.", "check_against_measurements": "This method missed its check: for six elements, differences between mean shifts were 0.32 V off, where 0.25 was allowed and predicting no change gives 0.44. That supports a large change's direction, and not its size. The other quantities are unchecked. Measured with Dy alone, in other stacks: about −0.25 V from a 1 nm cap, of which an unknown share reached the interface (Van Elshocht et al., Journal of Vacuum Science and Technology B 27, 209, 2009). No measured shift was compared for Nb.", "limits": "There is no silicon channel, gate metal or fixed charge, and the layer was put at the interface by hand. The potentials have no explicit long-range electrostatics. PET-MAD's energies favour large dipoles more than r²SCAN's do, so it probably exaggerates differences between layers. The slab's free faces can set its gap. The melt's height is fixed by an assumed volume for each oxide, which the added thickness mostly repeats.", "note": "This is one small glass. Its step scatters from glass to glass by 0.6 to 1.2 V, depending on the layer, so only the mean of many is a prediction. A state's shares are as our DFT code divides it among the atoms, and another division would give other shares.", "caution": "Some of these results are doubtful; see the notes after them.", "zero_of_the_shifts": "The blank only adds HfO₂ to HfO₂, which should shift nothing, yet its vacuum step lies 0.26 ± 0.05 V from that of the stack with no layer, for an unknown cause. So the zero of these shifts is unsure by about that much, and those from the blank were mostly more negative than the measured ones. This layer's mean shift is negative from the blank and positive from the stack with no layer, so the calculation doesn't show which way it moves a threshold.", "threshold_shift_of_all_cells_V": {"mean": -0.151, "standard_error": 0.07, "cells": 128, "mean_from_the_stack_with_no_layer": 0.113}, "r2SCAN": {"vacuum_step_hafnia_less_silica_eV": -1.122, "slab_gap_eV": 3.691, "highest_filled_state_shares": {"Si": 0.0, "O": 0.95, "Hf": 0.04, "Nb": 0.0, "Dy": 0.0}, "lowest_empty_state_shares": {"Si": 0.01, "O": 0.32, "Hf": 0.02, "Nb": 0.65, "Dy": 0.0}, "threshold_shift_V": -0.71, "largest_force_left_eV_per_angstrom": 0.115, "dopants": {"Dy": {"effective_coordination_number": 5.03, "oxygen_bond_angstrom": 2.224, "share_of_its_oxygens_on_Si": 0.18, "share_of_its_oxygens_on_Hf": 0.73}, "Nb": {"effective_coordination_number": 4.6, "oxygen_bond_angstrom": 1.919, "share_of_its_oxygens_on_Si": 0.28, "share_of_its_oxygens_on_Hf": 0.48}}, "Si_O_Si_bridges": 42, "oxygens_on_one_Si": 12, "O_O_bonds": 0}, "structure_from_the_learned_potentials": {"cell_angstrom": [10.5, 10.5, 30.0], "elements": "Si O O O O Si O Si O O O O O O O O Si O O O O Si Si O Si Si Si Si O O O O O O O O O Si O O O Si Si O O O Si O Si Si Si Si O O Si O O O O O O O Si Si O O Si Si O Si O O Hf O O O Hf O O Hf O Hf Hf Hf O O O Hf Hf Hf O O O O O O O O O O O Hf O Hf Hf O O O Hf Hf O Hf O Hf O O O O O Hf Hf O O O O O Hf O O O O Hf Hf O Hf O O O O O O O Hf Hf O Nb O O O O Nb O O Nb O O Dy O Nb O Nb O Nb O O O O Dy O O", "tags": "11111001100110100000000001110111011111111100100110011011011010110000000121211111112121121212121212212222112111111121222221222111221221112222122211111111111111111111111111", "positions_angstrom": [[1.273, 9.465, 11.44], [6.608, 3.888, 11.608], [10.439, 10.136, 12.135], [1.11, 7.914, 11.074], [3.966, 10.388, 10.53], [8.188, 0.898, 6.977], [1.486, 5.811, 5.328], [4.501, 0.489, 11.929], [2.774, 6.076, 12.23], [5.612, 6.841, 7.325], [10.018, 4.666, 8.587], [8.9, 3.878, 10.506], [1.244, 5.385, 17.816], [2.063, 1.444, 7.948], [8.63, 9.133, 10.645], [3.98, 1.221, 5.999], [5.26, 0.381, 6.57], [0.76, 6.857, 7.643], [5.217, 0.581, 8.171], [10.128, 4.132, 6.081], [8.543, 2.496, 7.304], [6.962, 6.324, 8.123], [1.515, 7.2, 6.237], [6.756, 0.891, 6.165], [4.861, 9.972, 9.279], [1.432, 6.352, 11.413], [9.528, 2.416, 10.867], [7.719, 0.881, 14.242], [9.312, 0.175, 6.003], [1.283, 9.412, 14.889], [8.092, 6.118, 11.572], [4.882, 9.051, 16.764], [3.102, 7.544, 6.451], [3.425, 1.38, 12.764], [5.584, 1.526, 11.34], [5.123, 9.864, 12.926], [6.243, 9.404, 9.884], [10.301, 2.396, 13.99], [1.538, 10.308, 10.101], [10.416, 1.724, 9.661], [6.745, 5.432, 9.484], [6.848, 2.299, 11.886], [1.259, 4.335, 6.041], [4.125, 8.691, 8.586], [1.505, 5.634, 9.953], [7.865, 5.227, 7.258], [2.407, 1.551, 6.318], [9.275, 7.981, 12.952], [9.193, 6.376, 12.727], [0.943, 5.465, 8.464], [9.067, 4.085, 7.336], [7.72, 9.165, 9.308], [0.14, 5.812, 12.277], [0.387, 9.993, 7.867], [9.004, 9.384, 12.201], [6.703, 0.338, 15.411], [1.448, 0.438, 5.622], [10.225, 2.549, 12.357], [4.325, 7.52, 14.895], [7.754, 7.709, 8.556], [1.232, 1.69, 14.355], [8.077, 10.421, 8.322], [7.604, 4.838, 10.734], [4.061, 7.63, 16.555], [0.643, 8.482, 5.685], [5.111, 9.277, 6.246], [0.287, 9.986, 6.244], [4.492, 8.036, 7.129], [2.027, 2.975, 5.584], [0.948, 0.635, 8.868], [1.867, 4.512, 7.544], [10.294, 3.77, 14.825], [8.485, 9.695, 23.133], [6.018, 9.709, 20.854], [4.604, 9.688, 24.62], [6.148, 2.612, 17.068], [9.99, 0.838, 20.543], [7.948, 10.165, 13.161], [3.454, 8.074, 19.169], [2.285, 6.353, 19.187], [6.025, 6.098, 20.698], [4.92, 7.894, 20.553], [0.651, 0.933, 24.23], [2.132, 9.74, 19.349], [7.37, 0.946, 22.85], [8.73, 6.228, 20.977], [7.065, 7.975, 14.844], [5.902, 0.941, 24.244], [5.573, 9.224, 14.732], [3.242, 6.179, 23.139], [1.162, 3.68, 19.885], [1.796, 9.681, 24.658], [9.388, 8.68, 16.336], [4.605, 6.182, 24.621], [8.753, 4.543, 18.998], [1.797, 6.178, 24.658], [8.725, 0.742, 18.996], [7.05, 6.194, 24.672], [1.8, 2.68, 24.657], [3.504, 6.134, 20.93], [4.655, 4.438, 22.656], [0.653, 7.932, 24.235], [4.651, 0.936, 22.658], [0.652, 4.431, 24.234], [4.906, 0.996, 17.059], [6.098, 0.548, 18.67], [4.608, 2.69, 24.613], [6.988, 2.111, 13.486], [10.009, 4.53, 20.544], [10.118, 7.9, 20.489], [7.76, 6.267, 17.056], [4.823, 0.955, 20.52], [0.787, 6.21, 20.574], [4.83, 4.355, 20.51], [9.898, 0.945, 22.646], [6.059, 2.643, 20.47], [9.902, 7.94, 22.651], [4.655, 7.931, 22.661], [9.855, 9.695, 24.604], [5.901, 4.441, 24.246], [8.488, 6.194, 23.139], [4.451, 6.24, 17.291], [7.373, 7.943, 22.854], [7.051, 2.692, 24.666], [7.047, 9.692, 24.663], [8.713, 9.672, 21.027], [7.466, 6.239, 19.186], [3.466, 9.834, 20.992], [2.124, 0.931, 22.842], [9.856, 6.189, 24.612], [6.252, 7.954, 19.002], [8.486, 2.695, 23.135], [3.241, 9.682, 23.141], [1.216, 1.207, 19.544], [7.424, 9.601, 19.397], [8.718, 7.97, 19.066], [9.899, 4.443, 22.65], [2.128, 7.93, 22.849], [7.372, 4.448, 22.855], [2.124, 4.43, 22.844], [9.054, 2.67, 20.939], [9.858, 2.691, 24.607], [5.904, 7.938, 24.248], [3.24, 2.683, 23.136], [3.871, 0.313, 15.294], [8.512, 7.075, 15.64], [1.052, 2.95, 17.219], [2.441, 4.909, 15.195], [0.948, 8.013, 18.824], [0.046, 6.516, 15.801], [0.874, 4.812, 16.076], [2.401, 9.586, 12.588], [2.452, 7.654, 16.704], [0.806, 8.682, 16.512], [5.247, 4.558, 15.355], [0.709, 9.62, 20.774], [7.522, 2.662, 18.858], [1.367, 10.142, 17.45], [4.909, 4.242, 17.103], [6.101, 4.606, 18.672], [2.44, 0.329, 14.076], [9.183, 1.408, 14.655], [2.143, 2.69, 18.631], [3.678, 2.703, 17.023], [3.579, 2.632, 20.992], [8.62, 5.839, 14.138], [3.582, 0.888, 18.738], [3.966, 5.626, 13.9], [3.506, 4.35, 18.891], [8.131, 1.612, 11.128]]}, "structure_after_r2SCAN": {"cell_angstrom": [10.5, 10.5, 30.0], "elements": "Si O O O O Si O Si O O O O O O O O Si O O O O Si Si O Si Si Si Si O O O O O O O O O Si O O O Si Si O O O Si O Si Si Si Si O O Si O O O O O O O Si Si O O Si Si O Si O O Hf O O O Hf O O Hf O Hf Hf Hf O O O Hf Hf Hf O O O O O O O O O O O Hf O Hf Hf O O O Hf Hf O Hf O Hf O O O O O Hf Hf O O O O O Hf O O O O Hf Hf O Hf O O O O O O O Hf Hf O Nb O O O O Nb O O Nb O O Dy O Nb O Nb O Nb O O O O Dy O O", "tags": "11111001100110100000000001110111011111111100100110011011011010110000000121211111112121121212121212212222112111111121222221222111221221112222122211111111111111111111111111", "positions_angstrom": [[1.363, 9.434, 11.401], [6.66, 3.95, 11.656], [10.532, 10.092, 12.11], [1.196, 7.886, 11.031], [3.975, 10.457, 10.494], [8.188, 0.898, 6.977], [1.486, 5.811, 5.328], [4.52, 0.562, 11.883], [2.875, 6.034, 12.149], [5.612, 6.841, 7.325], [10.018, 4.666, 8.587], [8.913, 3.861, 10.491], [1.316, 5.309, 17.671], [2.063, 1.444, 7.948], [8.671, 9.132, 10.62], [3.98, 1.221, 5.999], [5.26, 0.381, 6.57], [0.76, 6.857, 7.643], [5.217, 0.581, 8.171], [10.128, 4.132, 6.081], [8.543, 2.496, 7.304], [6.962, 6.324, 8.123], [1.515, 7.2, 6.237], [6.756, 0.891, 6.165], [4.861, 9.972, 9.279], [1.529, 6.327, 11.364], [9.519, 2.391, 10.857], [7.759, 0.856, 14.185], [9.312, 0.175, 6.003], [1.426, 9.228, 14.732], [8.172, 6.153, 11.468], [5.059, 8.895, 16.552], [3.102, 7.544, 6.451], [3.426, 1.381, 12.753], [5.523, 1.683, 11.29], [5.257, 9.941, 12.796], [6.246, 9.404, 9.887], [10.352, 2.334, 13.968], [1.573, 10.294, 10.066], [10.409, 1.703, 9.654], [6.739, 5.421, 9.478], [6.841, 2.336, 11.863], [1.259, 4.335, 6.041], [4.125, 8.691, 8.586], [1.578, 5.606, 9.913], [7.865, 5.227, 7.258], [2.407, 1.551, 6.318], [9.374, 7.939, 12.897], [9.291, 6.341, 12.622], [0.943, 5.465, 8.464], [9.067, 4.085, 7.336], [7.725, 9.166, 9.309], [0.229, 5.766, 12.188], [0.387, 9.993, 7.867], [9.094, 9.353, 12.165], [6.754, 0.244, 15.324], [1.448, 0.438, 5.622], [10.224, 2.494, 12.34], [4.516, 7.369, 14.663], [7.754, 7.709, 8.556], [1.235, 1.553, 14.324], [8.077, 10.421, 8.322], [7.64, 4.847, 10.707], [4.27, 7.466, 16.339], [0.643, 8.482, 5.685], [5.111, 9.277, 6.246], [0.287, 9.986, 6.244], [4.492, 8.036, 7.129], [2.027, 2.975, 5.584], [0.948, 0.635, 8.868], [1.867, 4.512, 7.544], [10.424, 3.722, 14.77], [8.786, 9.549, 22.895], [6.309, 9.57, 20.63], [4.905, 9.542, 24.381], [6.425, 2.499, 16.851], [10.259, 0.7, 20.306], [8.053, 10.152, 13.116], [3.687, 7.9, 18.951], [2.52, 6.18, 19.0], [6.295, 5.967, 20.49], [5.181, 7.766, 20.313], [0.951, 0.788, 23.992], [2.407, 9.605, 19.13], [7.671, 0.8, 22.612], [9.01, 6.083, 20.747], [7.25, 7.95, 14.715], [6.202, 0.795, 24.005], [5.69, 9.104, 14.536], [3.543, 6.034, 22.901], [1.482, 3.602, 19.673], [2.096, 9.536, 24.419], [9.587, 8.583, 16.222], [4.905, 6.037, 24.383], [9.017, 4.406, 18.771], [2.098, 6.033, 24.42], [9.0, 0.592, 18.759], [7.35, 6.049, 24.433], [2.1, 2.534, 24.419], [3.779, 5.976, 20.703], [4.955, 4.293, 22.418], [0.953, 7.786, 23.996], [4.951, 0.79, 22.42], [0.952, 4.286, 23.995], [5.184, 0.879, 16.846], [6.369, 0.426, 18.457], [4.908, 2.545, 24.374], [6.974, 2.062, 13.447], [10.293, 4.395, 20.304], [10.379, 7.777, 20.264], [7.956, 6.134, 16.864], [5.114, 0.816, 20.287], [1.055, 6.101, 20.389], [5.106, 4.228, 20.27], [10.198, 0.8, 22.408], [6.338, 2.508, 20.242], [10.202, 7.794, 22.412], [4.955, 7.785, 22.423], [10.155, 9.549, 24.366], [6.202, 4.296, 24.007], [8.788, 6.049, 22.901], [4.752, 6.105, 17.049], [7.673, 7.797, 22.615], [7.351, 2.547, 24.427], [7.348, 9.547, 24.424], [8.994, 9.53, 20.788], [7.727, 6.096, 18.989], [3.765, 9.676, 20.752], [2.424, 0.786, 22.604], [10.157, 6.044, 24.374], [6.501, 7.819, 18.776], [8.786, 2.55, 22.896], [3.541, 9.536, 22.902], [1.476, 1.087, 19.326], [7.693, 9.461, 19.166], [8.971, 7.82, 18.852], [10.2, 4.297, 22.412], [2.429, 7.784, 22.611], [7.673, 4.302, 22.617], [2.425, 4.285, 22.606], [9.344, 2.534, 20.692], [10.159, 2.545, 24.368], [6.204, 7.793, 24.01], [3.541, 2.537, 22.897], [3.989, 0.184, 15.174], [8.691, 7.011, 15.488], [1.383, 2.865, 17.03], [2.685, 4.8, 15.079], [1.187, 7.891, 18.592], [0.238, 6.454, 15.571], [1.082, 4.764, 15.918], [2.532, 9.56, 12.5], [2.664, 7.452, 16.489], [1.009, 8.512, 16.39], [5.494, 4.396, 15.123], [0.989, 9.489, 20.548], [7.798, 2.522, 18.631], [1.675, 10.001, 17.231], [5.178, 4.119, 16.875], [6.358, 4.472, 18.462], [2.5, 0.236, 14.043], [9.177, 1.438, 14.658], [2.453, 2.549, 18.435], [3.962, 2.569, 16.84], [3.854, 2.495, 20.723], [8.727, 5.747, 14.004], [3.85, 0.737, 18.538], [4.167, 5.452, 13.695], [3.758, 4.268, 18.635], [8.098, 1.621, 11.094]]}, "notes_on_the_results": {"known_limit": "Where our DFT code holds a lanthanide's 4f shell in the core, it uses pslibrary's PAW files with an added f projector. That projector was set by agreement with VASP, so a repeat in VASP isn't wholly independent. "}, "run_times": ["melt and quench of 2 cells with the learned potential PET-MAD, 64 runs (170 atoms): 2,602 to 6,623 s each on 4 vCPUs (AMD EPYC, Intel Xeon).", "r²SCAN relaxation in our DFT code, 128 runs (170 atoms): 112 to 731 s each on 16 vCPUs (AMD EPYC, Intel Xeon).", "HSE06 single point in our DFT code, 4 runs (170 atoms): 587 to 910 s each on 16 vCPUs (AMD EPYC, Intel Xeon)."]}